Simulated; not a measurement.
{"step": "Ir(hfac)(CO)2* → Ir(CO)2* + hfac*", "covered_by": "H*, 10 in the cell, or 5.5 a nm²", "abbreviations": {"hfac": "hexafluoroacetylacetonate, C5HO2F6"}, "face": "Ir(211)", "about": "Part of a network of reactions for the thermal atomic layer deposition of Ir on itself. The slab was cut from the crystal at rev-vdW-DF2's lattice (a = 3.859 Å), and is 8.5 Å thick, with its lowest 50% of atoms held. It has (111) terraces three atoms wide, between (100) steps. In rev-vdW-DF2's tests of this slab with Cl, CO and an adatom, a finer k-mesh than the energies' moved an energy of adsorption by up to 0.008 eV (0.4%), a wider cell (where the site was the same) by 0.009 eV (0.5%), and more held layers by 0.02 eV (1.2%), where the percentages are of those energies' mean size.", "method": "Plane-wave PAW DFT in our DFT code. rev-vdW-DF2 made the structures and vibrations, from starts that learned potentials proposed, and r²SCAN+rVV10, optB88-vdW and RPBE are single points on those structures. optB88-vdW is close kin to rev-vdW-DF2, so their agreement shows little. RPBE has no dispersion, so it binds large fragments too weakly, to the slab and to each other. A star marks what is adsorbed. Energies are electronic, with no zero-point energy unless they say so. PET-MAD ran with D3 dispersion. The slab is Ir120, with its lowest 60 atoms held, in a cell of 1.82 nm² by 25 Å, with a dipole correction. Its k-mesh is 2×2 shifted for structures and 2×2 shifted for energies, which are extrapolated from a Gaussian smearing of 0.2 eV. Each energy had a search for lower electronic states. rev-vdW-DF2's also tested for a magnet, and the other methods have spin only where it found one. In a bond or a structure the slab's atoms are marked (s) and the layer's (l), and z is from the slab's highest atom under the layer alone. Atoms count as bonded within 1.22 times the sum of their covalent radii plus 0.1 Å, and hollows of different stacking aren't told apart. Wavenumbers are with the slab held still, so by the reduced mass the stretch of a bond to one of its atoms is too low, by up to about half where that atom is much the lighter. The layer is held still too, so the stretch of a heavy atom's bond to one of its light atoms can be several times too low. The layer's copies are spectators, and whatever the equation names is added to them. Every structure has that same count, which stay whole on the slab but are arranged anew, and its energy is taken against the layer alone, as its own search arranged it, which needn't be the lowest way. What is added can squeeze the spectators into the rest of a small cell, which can cost more than on a wide face at this coverage. Only a metal atom that is added, bare or in a complex, may bond to spectators, and not if one of its ligands is their like. Any other bond to one counts as another species, and so as another step. Whether such a layer would form, or last at a process's temperature, isn't tested here. Each reactant and product is at its lowest found, in a cell of its own with the whole layer. But Ir(hfac)(CO)2* was sought by landing the free molecule, so a lower form may lie behind a barrier. A path may pass through such a form, and the values still count from the given one.", "the_layer_alone_in_rev-vdW-DF2": {"copies_by_their_bonds": {"H to 2 Ir": 10}}, "search": "The learned potential PET-MAD began 32 scans, tried tops in 64 further arrangements of the spectators, and refined the lowest. DFT tried 3 of its lowest paths, and a lower one may exist. Moves between sites, of the spectators too, are taken to be faster than the step.", "known_errors": ["Against 15 barriers of small molecules on Ru, Rh, Ir and NiAl, derived from measurements (three are those of functionals that match molecular beams, one of them RPBE), the mean absolute error was 0.41 eV (46% of the mean size) in rev-vdW-DF2, 0.50 (55%) in r²SCAN+rVV10, 0.35 (39%) in optB88-vdW and 0.16 (18%) in RPBE. On average rev-vdW-DF2 put the 7 from the gas 0.56 eV (77%) too low, the 5 splittings on the surface 0.29 eV (31%) too low and the 3 recombinations 0.28 eV (22%) too high. In rev-vdW-DF2, 29 differences between them of over 0.2 eV (0.87 on average) were 58% off, and 86% had the right sign. So rev-vdW-DF2 missed our pass mark (0.2 eV and 25%, with differences under 50% off and 85% right in sign). RPBE met it. Trends between faces are barely tested. No measured case had a halogen, a precursor or a large ligand, or was on Mo or a silicide.", "In all 26 whole reactions that were checked against tabulated enthalpies (of metal halides, carbonyls and RuO₄), all four methods put the way from the gaseous precursor to the film too far uphill, by a mean 1.6 to 1.9 eV a molecule (47% to 57% of the mean size). Their spread doesn't show this error, and how it's shared among the steps is unknown.", "That check is of clean faces. Among spectators only two values were checked, water's binding among O on Ru and CO's barrier to burning among O on Rh (with 0.44 of a layer, against the measured 0.5), and the mean absolute error was 0.18 eV (20% of the mean size) in rev-vdW-DF2, 0.33 (37%) in r²SCAN+rVV10, 0.18 (21%) in optB88-vdW and 0.27 (30%) in RPBE. These are too few for a pass.", "A lower arrangement may exist. A fragment that is no step's reactant has seldom had such a start.", "Of 161 random states and tops on covered faces, a search twice as long from another seed found one lower by over 0.1 eV for 29 (18%), by 1.12 eV at most, and only a higher one for 25. It found one for 1 of the 2 that had none.", "In 14 random cases with no spin in the narrower cells, VASP's r²SCAN+rVV10 gave the saddles' heights over their two ends within 0.008 eV of this program's on average (1.0% of their mean size), and 0.04 eV at worst."], "outcome": "The top is a saddle that was converged on DFT's forces, with a negative curvature along its mode. DFT relaxations from its two sides gave the structures before and after it. Those could stop at 0.05 eV/Å, so either may be a shelf and no true minimum.", "top_above_the_reactants_eV": {"covered": {"rev-vdW-DF2": 0.27, "r²SCAN+rVV10": 0.37, "optB88-vdW": 0.25, "RPBE": 0.1, "range": "0.27 eV, 109% of their mean size (0.12 eV without RPBE)"}, "clean": {"rev-vdW-DF2": 0.31, "r²SCAN+rVV10": 0.34, "optB88-vdW": 0.26, "RPBE": 0.08}}, "top_above_the_free_molecule_eV": {"covered": {"rev-vdW-DF2": -2.62, "r²SCAN+rVV10": -3.35, "optB88-vdW": -2.55, "RPBE": -0.1, "range": "3.25 eV, 151% of their mean size (0.80 eV without RPBE)", "signs": "agree"}, "clean": {"rev-vdW-DF2": -3.9, "r²SCAN+rVV10": -4.67, "optB88-vdW": -3.86, "RPBE": -1.57}}, "rise_of_the_top_from_the_clean_face_eV": {"rev-vdW-DF2": 1.28, "r²SCAN+rVV10": 1.32, "optB88-vdW": 1.32, "RPBE": 1.47, "range": "0.19 eV, 14% of their mean size (0.04 eV without RPBE)", "signs": "agree"}, "entrance": "PET-MAD pressed the molecule through the layer onto the slab and lifted it off in several ways, and DFT relaxed only the highest point of the lowest one or two, with the height of its centre held and springs that keep its bonds from stretching far, which can raise it. A point whose layer then moved by over 0.8 Å is passed over, so the easiest way in may be lower. It lay 3.4 Å from the slab, and at -0.43 eV against the free molecule in rev-vdW-DF2. So no clear barrier over the gas was seen, but the potential may hide one further in.", "rates": {"about": "By transition-state theory, at kT/h over the highest in free energy of the top and the two sides, with no tunnelling, diffusion or count of equivalent paths. Where two fragments meet, a constant is per site, and is to be multiplied by both coverages. The adsorbate's atoms vibrate harmonically on a rigid slab, with imaginary modes and those under 50 cm⁻¹ raised to that, which understates the entropy of what is loosely bound. They leave out the layer's own vibrations and the entropy of its arrangements. The products apart have no energy here, so no rise to them is counted.", "°C": [200, 300, 400], "forward": {"rev-vdW-DF2_zero_point_change_to_the_top_eV": -0.02, "rev-vdW-DF2_prefactor_over_the_top_at_300_°C_per_s": "1.1e+13", "log10_rate_constant_per_s": {"rev-vdW-DF2": [10.3, 10.8, 11.2], "r²SCAN+rVV10": [9.3, 10.0, 10.5], "optB88-vdW": [10.6, 11.1, 11.4], "RPBE": [12.2, 12.4, 12.5], "range": [2.9, 2.4, 2.0], "range_without_RPBE": [1.3, 1.1, 0.9]}}, "from_the_gas": {"about": "Of an ideal gas that is trapped at every collision, and then either leaves or takes this step, on 15 sites a nm². It assumes a free way to where the path begins, which may be a ready hole in the layer, so the real chance may be orders of magnitude lower.", "collisions_per_site_and_s_at_10_Pa": [3800.0, 3400.0, 3200.0], "log10_chance_per_collision_if_the_way_in_is_free": {"rev-vdW-DF2": [0.0, 0.0, 0.0], "r²SCAN+rVV10": [0.0, 0.0, 0.0], "optB88-vdW": [0.0, 0.0, 0.0], "RPBE": [-4.4, -4.5, -4.6], "range": [4.4, 4.5, 4.6], "range_without_RPBE": [0.0, 0.0, 0.0]}}}, "in_rev-vdW-DF2": {"apart": {"Ir(hfac)(CO)2*": "Ir to 5 Ir; C to 1 Ir (×3); O to 1 Ir"}, "along_the_path": {"before": {"eV_against_the_top_on_the_structures_mesh": -0.28, "parting_Ir1–O11_Å": 2.28, "bonded": "Ir to 5 Ir; C to 1 Ir (×3); O to 1 Ir"}, "top": {"eV_against_the_top_on_the_structures_mesh": 0.0, "parting_Ir1–O11_Å": 3.12, "bonded": "Ir to 5 Ir; C to 1 Ir (×3); O to 1 Ir"}, "after": {"eV_against_the_top_on_the_structures_mesh": -0.11, "parting_Ir1–O11_Å": 3.57, "bonded": "Ir to 5 Ir; C to 1 Ir (×3); O to 1 Ir"}}, "at_the_top": {"bonds_to_the_slab_Å": {"Ir1–Ir(s)": [2.62, 2.66, 2.71, 2.73, 2.76], "C2–Ir(s)": [2.11], "O6–Ir(s)": [2.03], "C7–Ir(s)": [2.18], "C8–Ir(s)": [2.15]}, "own_bonds_Å": {"Ir1–C2": 2.0, "C2–O3": 1.18, "Ir1–C4": 1.88, "C4–O5": 1.15, "O6–C7": 1.34, "C7–C8": 1.46, "C8–C10": 1.48, "C10–O11": 1.22, "C10–C12": 1.56, "C12–F13": 1.34, "C12–F14": 1.36, "C12–F15": 1.36, "C7–C16": 1.54, "C16–F17": 1.35, "C16–F18": 1.35, "C16–F19": 1.35}, "bader_charge_e": -0.72, "bader_charges_e": {"Ir1": 0.31, "C2": 0.83, "O3": -1.05, "C4": 0.98, "O5": -1.07, "O6": -0.96, "C7": 0.59, "C8": -0.12, "C10": 1.02, "O11": -1.07, "C12": 1.75, "F13": -0.63, "F14": -0.64, "F15": -0.61, "C16": 1.76, "F17": -0.63, "F18": -0.61, "F19": -0.64}, "work_function_eV": {"the_layer_alone": 5.71, "with_it": 6.0}, "wavenumbers_cm-1": "68i 30 36 40 49 58 60 67 72 74 77 96 112 122 132 189 198 206 219 227 296 303 318 331 382 406 410 426 431 457 464 482 494 509 536 562 624 672 701 733 773 824 903 988 1052 1064 1083 1098 1128 1187 1224 1247 1378 1680 1837 1997 3052", "to_the_nearest_spectators_Å": ["C2–H(l) 2.36", "F14–H(l) 2.48", "F17–H(l) 3.52"], "structure_Å": "Ir1 0.00 0.00 0.79; C2 -1.56 0.40 1.96; O3 -1.95 0.48 3.07; C4 1.25 0.21 2.18; O5 1.96 0.34 3.07; O6 -2.12 -2.50 1.96; C7 -2.01 -3.83 2.00; C8 -0.73 -4.53 2.10; H9 -0.79 -5.53 2.53; C10 0.55 -3.84 2.36; O11 0.81 -2.66 2.21; C12 1.64 -4.75 3.01; F13 2.85 -4.18 2.97; F14 1.73 -5.97 2.41; F15 1.31 -4.97 4.31; C16 -3.21 -4.48 2.70; F17 -4.39 -4.07 2.16; F18 -3.23 -4.12 4.00; F19 -3.19 -5.83 2.65; Ir(s) 0.34 -1.44 -1.43; Ir(s) -0.20 1.30 -1.47; Ir(s) 2.21 0.36 -0.73; Ir(s) -1.88 -1.88 0.04; Ir(s) -2.53 0.79 0.12; Ir(s) -1.38 -4.58 0.05; H(l) -2.85 2.23 1.20; H(l) 0.85 -6.82 0.26; H(l) -7.71 -4.44 1.07"}}, "doubts": ["Some of these results are doubtful; see the notes after them."], "notes_on_the_results": {"doubts": ["In rev-vdW-DF2 1 of 4 starts of Ir(hfac)(CO)2* on the clean face didn't stay as they were. The lowest of those became Ir(hfac)(CO)* + CO*, 0.40 eV below the given state, which may be short-lived."]}, "run_times": ["a search for a fragment's layers with the learned potential PET-MAD (163 atoms): 3,599 s on 16 vCPUs (AMD EPYC).", "anneals by molecular dynamics, and relaxations with a learned potential, and not DFT (130 atoms): 64 s on one shared H100.", "relaxations with a learned potential, and not DFT (130 atoms): 1 s on one shared H100.", "rev-vdW-DF2 relaxation of a slab in our DFT code, 4 runs (130 atoms): 131 to 173 s each on 16 vCPUs (AMD EPYC).", "rev-vdW-DF2 single point on a slab in our DFT code, with a search for lower electronic states, 4 runs (130 to 149 atoms): 121 to 671 s each on 16 vCPUs (AMD EPYC, Intel Xeon).", "a search for a fragment's poses with the learned potential PET-MAD (139 atoms): 3,022 s on 16 vCPUs (AMD EPYC).", "a search for a step's saddles with the learned potential PET-MAD, 2 runs (139 to 149 atoms): 3,294 to 3,587 s each on 16 vCPUs (AMD EPYC, Intel Xeon).", "a search for a fragment's poses among spectators with the learned potential PET-MAD (149 atoms): 2,252 s on 16 vCPUs (AMD EPYC).", "rev-vdW-DF2 search for a saddle and its ends in our DFT code, with the learned potential PET-MAD choosing the steps (149 atoms): 9,345 s on 16 vCPUs (Intel Xeon).", "r²SCAN+rVV10 single point on a slab in our DFT code, with a search for lower electronic states, 2 runs (130 to 149 atoms): 332 to 549 s each on 16 vCPUs (Intel Xeon).", "optB88-vdW single point on a slab in our DFT code, with a search for lower electronic states, 2 runs (130 to 149 atoms): 102 to 171 s each on 16 vCPUs (AMD EPYC, Intel Xeon).", "RPBE single point on a slab in our DFT code, with a search for lower electronic states, 2 runs (130 to 149 atoms): 70 to 75 s each on 16 vCPUs (AMD EPYC).", "rev-vdW-DF2 force constants of an adsorbate by finite differences in our DFT code, 4 runs (149 atoms): 1,025 to 2,948 s each on 16 vCPUs (AMD EPYC, Intel Xeon)."]}